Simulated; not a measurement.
{"formula": "Cs2AcScTe4", "space_group": "P2/m", "property": "relaxed structure and formation energy", "method": {"name": "r²SCAN+rVV10", "program": "dft", "known_error": "On compounds with a large volume per atom in our tests, it missed measured formation enthalpies by 0.06 eV per atom and volumes by 1.7% on average."}, "notes": ["A learned potential took the relaxation's first steps, and DFT finished it. No distortion of lower symmetry was looked for, except any that an order of spins or orbitals brings, so the crystal may be unstable against one.", "The values with spin–orbit coupling rest on a further run, with no atom moved. All the others leave it out.", "The hull is built from a list of measured and predicted phases of these elements, in the same method. Most of those were relaxed by a learned potential and then loosely by DFT, which in a few left the potential's cell as it was.", "In our tests the cohesive energies of 22 transition metals missed by 0.4 eV per atom on average, and a compound carries its elements' errors in proportion.", "A label such as Cs1 counts that element's sites, in the structure's order.", "The formation energy is relative to bcc Cs, hcp Sc (ferromagnetic in r²SCAN+rVV10, unlike the real metal; the moments lower that metal by about 40 meV per Sc atom), fcc Ac and trigonal Te.", "Our list of phases has no other structure of this formula, so none was compared.", "Actinium has no stable isotope, so this crystal is radioactive.", "The gap in r²SCAN+rVV10 is typically 20 to 30% too narrow, by our tests.", "With spin–orbit coupling a gap in r²SCAN+rVV10 is usually too narrow, so it needn't be nearer the real one than the gap without."], "structure": {"cell": {"a": 8.004, "b": 4.592, "c": 9.242, "beta": 106.46}, "sites": [["Cs", "1a", 0, 0, 0], ["Cs", "1e", 0.5, 0.5, 0], ["Sc", "1f", 0, 0.5, 0.5], ["Ac", "1g", 0.5, 0, 0.5], ["Te", "2m", 0.2037, 0, 0.6859], ["Te", "2n", 0.239, 0.5, 0.302]], "relaxed_in": "r²SCAN+rVV10", "before_relaxation": {"source": "a calculated one from the Alexandria database", "space_group": "P2/m", "cell": {"a": 8.076, "b": 4.646, "c": 9.317, "beta": 106.56}, "sites": [["Cs", "1a", 0, 0, 0], ["Cs", "1e", 0.5, 0.5, 0], ["Sc", "1f", 0, 0.5, 0.5], ["Ac", "1g", 0.5, 0, 0.5], ["Te", "2m", 0.2031, 0, 0.6838], ["Te", "2n", 0.2401, 0.5, 0.3044]]}}, "values": {"formation_energy_eV_per_atom": -1.585, "energy_above_hull_meV_per_atom": 48, "cohesive_energy_eV_per_atom": 4.04, "band_gap_eV": 1.45, "gap_is_direct": true, "least_direct_gap_eV": 1.45, "density_g_per_cm3": 5.34, "volume_Å3_per_atom": 40.71, "magnetic_order": "none", "formation_energy_with_spin_orbit_eV_per_atom": -1.579, "band_gap_with_spin_orbit_eV": 1.19, "least_direct_gap_with_spin_orbit_eV": 1.19, "dimensions_of_bonding": 3, "is_polar": false, "nearest_neighbours_Å": {"Sc–Te": 3.0, "Ac–Te": 3.29, "Cs–Te": 3.7}, "neighbours": {"Cs1": "6 Te (4 at 3.70 and 2 at 3.71 Å)", "Cs2": "6 Te at 3.93 Å [CsTe₆ octahedron, angles 72 to 108°]", "Sc": "6 Te (2 at 3.00 and 4 at 3.05 Å) [ScTe₆ octahedron, angles 82 to 98°]", "Ac": "6 Te (4 at 3.29 and 2 at 3.30 Å) [AcTe₆ octahedron, angles 82 to 98°]", "Te1": "2 Sc at 3.05 Å, 1 Ac at 3.30 Å and 3 Cs (1 at 3.71 and 2 at 3.93 Å)", "Te2": "1 Sc at 3.00 Å, 2 Ac at 3.29 Å and 3 Cs (2 at 3.70 and 1 at 3.93 Å)"}, "lowest_mixture_of_other_formulas": [{"formula": "CsAcTe2", "space_group": "R-3m", "share_of_atoms": 0.5, "formation_energy_eV_per_atom": -1.78, "structure_is_by_analogy": true}, {"formula": "CsScTe2", "space_group": "P6_3/mmc", "share_of_atoms": 0.5, "formation_energy_eV_per_atom": -1.485, "structure_is_from": "Alexandria"}], "energy_above_that_mixture_meV_per_atom": 48}, "notes_on_the_results": {"notes": ["Through its 6 Te, Sc shares edges with 2 Sc and 4 Ac. Through its 6 Te, Ac shares edges with 4 Sc and 2 Ac. That count leaves out Cs.", "No moments survive from a start with parallel spins.", "The band gap is direct, at Γ."]}, "run_times": {"relaxation_and_ground_state": ["The learned potential PET-MAD, first guess at the structure, which DFT may not use (8 atoms): 16 s on 4 vCPUs (AMD EPYC).", "r²SCAN+rVV10 single point, 2 runs (8 atoms): 37 s (24 k-points) and 94 s (32 k-points, spin-polarised) on 4 vCPUs (Intel Xeon).", "r²SCAN+rVV10 relaxation (8 atoms, 32 k-points, 8 steps): 3.9 min on 4 vCPUs (Intel Xeon).", "r²SCAN+rVV10 relaxation (8 atoms, 120 k-points, 3 steps): 43 s on 16 vCPUs (Intel Xeon).", "r²SCAN+rVV10 single point with band energies (8 atoms, 32 k-points, bands at 88 k-points): 21 s on 16 vCPUs (Intel Xeon).", "r²SCAN+rVV10 single point with band energies (8 atoms, 32 k-points, bands at 19 k-points): 46 s on 4 vCPUs (Intel Xeon).", "r²SCAN+rVV10+SOC single point with band energies, 2 runs (8 atoms, 24 k-points): 60 s (bands at 13 k-points) and 11 min (with a search for the band edges over many further k-points) on 16 vCPUs (Intel Xeon).", "Together these used 3.9 vCPU-hours."]}}